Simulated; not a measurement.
{"formula": "HfZrN", "space_group": "P3m1", "property": "electron–phonon coupling and superconductivity", "method": {"name": "An attempt at harmonic phonons and their coupling to the electrons by linear response in r²SCAN, without spin–orbit coupling, and then at the isotropic Eliashberg equations, with an assumed μ* of 0.13, the conventional value (arXiv:cond-mat/9604124), which we take at the phonons' root mean square energy", "program": "dft", "known_error": "In our tests on 39 superconductors it gave 0.3 to 5.5 times the measured transition temperature, and typically 1.3 times, on 20 its λ was typically 1.5 times the value inferred from experiment, and a few metals that hardly superconduct, or don't, got transitions of up to 12 K."}, "notes": ["The DFT code relaxed the crystal again in r²SCAN, where its volume is the same. Linear response gave its harmonic phonons and their coupling to the electrons, on a mesh that stands for a supercell 16 Å wide. The electrons' smearing of 0.4 eV, with which the phonons were calculated, can hide a weak charge-density wave. For the sums over the Fermi surface, the phonons and their coupling were interpolated onto a much denser mesh."], "caution": "Some of these results are doubtful; see the notes after them.", "structure": {"cell": {"a": 3.255, "c": 5.215}, "sites": [["Hf", "1a", 0, 0, 0], ["Zr", "1b", "1/3", "2/3", 0.4882], ["N", "1c", "2/3", "1/3", 0.2364]], "relaxed_in": "r²SCAN", "starting_structure": "a calculated one from the Alexandria database"}, "values": {"electron_phonon_coupling_lambda": null, "superconducting_temperature_K": null}, "ground_state": {"method": "r²SCAN", "program": "dft", "energy_above_hull_meV_per_atom": 20, "magnetic_order": "ferromagnetic", "kind_of_order_is_decided_in_this_method": false}, "notes_on_the_results": {"notes": ["No value is given. The ground state has moments, which a run in PBEsol didn't keep, and this calculation is of the crystal without them.", "The run's numbers follow all the same. They may be far off.", "Coupling: λ = 0.73, with 0.88 states per eV per atom at r²SCAN's Fermi level. The density of states is averaged over much less than 0.1 eV, and a mean over that range differs from it. The phonons that couple have a logarithmic mean of 18.4 meV and a root mean square of 27.5 meV, so λ⟨ω²⟩ = 555 meV². That product goes inversely as the mass of the atoms that move, so it weighs light atoms most, and compares the strength of scattering only between crystals of like masses. The highest phonon is 63.3 meV.", "Phonons under 17.0 meV give half of λ. By wavevector, the 36% of the zone that couples most strongly gives half. The three lowest of the 9 branches give 55%. By the atoms that move, Hf gives 0.36, Zr gives 0.25 and N gives 0.12.", "Transition: the isotropic Eliashberg equations give 5.7 K with an assumed repulsion of μ* = 0.13 at the phonons' root mean square energy, 7.7 K with 0.10 and 4.1 K with 0.16. McMillan's formula gives 6.5 K, and Allen and Dynes's 6.7 K.", "The anisotropic equations, which let the gap vary over the Fermi surface as it can in a clean crystal, and follow the density of states away from the Fermi level, give 6.8 K. At a quarter of that temperature, the middle 90% of the states at the Fermi level have gaps of 0.81 to 1.32 meV, a spread of 50% of their mean.", "The coupling makes the electrons 1 + λ = 1.73 times as heavy, and with that their heat capacity over the temperature is γ = 10.79 mJ/(mol K²) per formula unit. The bands alone give a plasma energy of E = 4.0 eV and a Fermi speed of v = 0.33 × 10⁶ m/s, in the mean over directions. Without defects, the London penetration depth is then ħc√(1 + λ)/E = 65 nm. Mitrović's fit gives a superconducting gap of Δ = 0.896 meV for the isotropic transition, and so a coherence length of ħv/(πΔ(1 + λ)) = 44.7 nm.", "With an eighth of the points on the mesh for the Fermi surface, λ comes out within 1%, and the transition 0.1 K lower. The full mesh's density of states is within 3% of the converged one. There were 2 runs, in which the phonons' mesh, the k-points and the Fermi surface's mesh stood for supercells of the following widths. At 12, 37 and 99 Å, some phonons came out imaginary between the calculated wavevectors, and λ was 0.74. The run at 16, 31 and 94 Å gave this result. Since another run had very soft or imaginary phonons, the crystal may be nearly unstable, and the result is rougher than usual. At q = (0, 0, 0.5) and q = (0.5, 0, 0.5) in the reciprocal axes of the cell that is given, where a distortion would double the primitive cell, the phonons are merely interpolated, so an instability there could be missed.", "The remaining notes are on the crystal's structure and ground state.", "DFT often gives a metal weak moments that the real one lacks, so this one's may not be real."]}, "run_times": {"this_property": ["r²SCAN single point (3 atoms, 240 k-points): 7 s on 4 vCPUs (AMD EPYC).", "r²SCAN relaxation (3 atoms, 972 k-points, 4 steps): 11 s on 4 vCPUs (AMD EPYC).", "r²SCAN relaxation (3 atoms, 5,200 k-points, 2 steps): 11 s on 16 vCPUs (AMD EPYC).", "r²SCAN DFPT electron–phonon coupling with its ground state, Boltzmann resistivity and Eliashberg equations (3 atoms, 972 k-points, 36-point q-mesh, 18,432-point fine k- and q-mesh): 39 min on 16 vCPUs (AMD EPYC).", "r²SCAN DFPT electron–phonon coupling with its ground state, Boltzmann resistivity and Eliashberg equations (3 atoms, 600 k-points, 75-point q-mesh, 16,200-point fine k- and q-mesh): 4.2 min on 60 vCPUs (Intel Xeon).", "Together these used 15 vCPU-hours."]}}